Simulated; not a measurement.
{"material": "P6/mmm SrPd₅(11-21) on I4₁/amd Sn(100)", "family": "joints between two conductors", "design": {"substrate": "Sn", "film": "SrPd5", "fit": 1}, "method": "One abrupt interface between two stoichiometric slabs in vacuum, at 0 K, with the film strained to the substrate. Indices are on the axes of each space group's standard setting. Each crystal was relaxed beforehand in r²SCAN+rVV10 in VASP. The learned potential PET-MAD ranked its faces and endings, and with D3 chose the arrangement, and but for magnetic metals and some other magnets set the film's thinning and inner displacements and each slab's far face, which DFT holds as they are. r²SCAN+rVV10 in our DFT code (PAW, 480 eV, dipole correction) relaxed up to 6 Å on each side of the interface, and the same atoms of each slab alone, for up to three pairs of endings. The values are those of the pair with the highest work of separation less the cost of its two cuts, which is the potential's less what the bare slabs gain in DFT.", "check_against_measurements": {"summary": "The works were compared with published values for 30 pairs. The 6 pairs of solid elements, whose values rest on estimated surface energies, were 0.27 J/m² off (root mean square), but the 24 of a metal on a carbide, nitride or boride, mostly measured as liquid drops and then raised by 28% (the median by which the solid metals' calculated surface energies exceed their liquids' measured surface tensions), were 1.3 J/m² too high on average, and their differences hardly beat predicting none (1.15 against 1.26 J/m²). The work functions of 41 faces, nearly all of elements, were 0.31 eV off, and 0.11 eV too low on average. Works between other compounds, and the distance, are unchecked. About a fifth of the library was added after this comparison: most of its magnets, ordered alloys and semimetals, every crystal of over 24 atoms, and those with Pr, Nd or a noble gas.", "properties": {"work of separation": {"bar": "missed, with an error in a change of 1.18 J/m², against a bar of 0.45 and 1.44 for predicting no change", "least_change_taken_as_resolved": "1.45 J/m²"}, "contact potential": {"bar": "missed, with an error in a change of 0.41 eV, against a bar of 0.30 and 0.82 for predicting no change", "least_change_taken_as_resolved": "0.45 eV"}}}, "warnings": ["Nothing tests how far the two crystals would react in time, or whether this interface could be grown. Other faces, endings or oxygen contents can give very different values."], "substrate": {"formula": "Sn", "space_group": "I4_1/amd", "lattice_lengths_A": [5.836, 5.836, 3.185], "face": "(100)", "cells_in_the_ending": 1, "outer_planes_before_relaxing": "Sn₂, Sn₂ at 2.9 Å", "bare_work_function_eV": 4.05}, "film": {"formula": "SrPd5", "space_group": "P6/mmm", "lattice_lengths_A": [5.387, 5.387, 4.39], "face": "(11-21)", "cells_in_the_ending": 1, "outer_planes_before_relaxing": "Pd, SrPd₄ at 1.1 Å, Pd at 2.3 Å", "on_the_relaxed_bare_face": "each element's outermost atom lies at a depth of 0.0 Å for Pd and 1.0 Å for Sr", "note": "The lattice lengths are the unstrained crystal's, and the bare levels the strained film's.", "bare_work_function_eV": 4.37}, "fit": "2 cells of SrPd₅(11-21) on 5 of Sn(100), with [2-1-1-3] along [01-1], in 93.0 Å² and 112 atoms; the film is strained by +1.3% and −4.6% in the plane and +2.1% along its normal", "values": {"work_of_separation_J_per_m2": 2.55, "shortest_distance_across_A": 2.57, "contact_potential_eV": 0.32}, "standard_errors": {"work_of_separation_J_per_m2": 0.01, "contact_potential_eV": 0.14, "shortest_distance_across_A": 0.01}, "definitions": {"work_of_separation_J_per_m2": "The energy to part the interface into two relaxed slabs, with the film still strained.", "shortest_distance_across_A": "The shortest distance between an atom of the substrate and one of the film.", "contact_potential_eV": "The film's work function less the substrate's, on the bare faces that join.", "standard_errors": "Rough allowances for tied endings, a field in a slab, charge in r²SCAN's bands or a semimetal's gap on the k-mesh. They aren't statistical, and leave out the method's own error."}, "search": ["the learned potential PET-MAD, with D3's dispersion, relaxed 32 placings of 2 pairs of endings, and has a work of separation of 2.65 J/m² for this one", "Sn ends, before relaxing and in one cell of its face, in Sn₂, Sn₂ at 2.9 Å", "SrPd₅ ends, before relaxing and in one cell of its face, in Pd, SrPd₄ at 1.1 Å, Pd at 2.3 Å"], "other_endings": ["in the same DFT with SrPd₅ ending in SrPd₄, Pd at 1.1 Å, SrPd₄ at 2.3 Å, which ranks 0.03 J/m² behind: contact potential +0.03 eV and work of separation 2.52 J/m², with a bare work function of 4.08 eV for SrPd₅ and Pd–Sn nearest across (its joined cell's furthest atom, of Sn, moved 0.95 Å; less sure, for a slab that may have changed form)", "another pair of endings ties with the first, in this ranking or in the potential's alone, so its values could have come first"], "bonding": "shortest distance across 2.57 Å (Pd–Sn, the film's atom first); contacts within 1.17 times their covalent radii and 0.7 Å of both atoms' shortest: Pd–Sn 29.0 per nm² at 2.57–3.03 Å, Sr–Sn 2.2 per nm² at 3.22–3.43 Å", "structure": {"cell_A": [[3.185, 5.836, 0.0], [-12.741, 5.836, 0.0], [0.0, 0.0, 35.84]], "symbols": "Sn Sn Sn Sn Sn Sn Sn Sn Sn Sn Sn Sn Sn Sn Sn Sn Sn Sn Sn Sn Sn Sn Sn Sn Sn Sn Sn Sn Sn Sn Sn Sn Sn Sn Sn Sn Sn Sn Sn Sn Sr Pd Pd Pd Pd Pd Sr Pd Pd Pd Pd Pd Sr Pd Pd Pd Pd Pd Sr Pd Pd Pd Pd Pd Sr Pd Pd Pd Pd Pd Sr Pd Pd Pd Pd Pd Sr Pd Pd Pd Pd Pd Sr Pd Pd Pd Pd Pd Sr Pd Pd Pd Pd Pd Sr Pd Pd Pd Pd Pd Sr Pd Pd Pd Pd Pd Sr Pd Pd Pd Pd Pd", "substrate_atoms": 40, "positions_from_the_learned_potential_A": [[-6.81, 8.76, 6.57], [-9.99, 5.84, 6.61], [-8.61, 5.84, 9.33], [-8.13, 8.75, 9.31], [-6.91, 8.78, 12.02], [-9.68, 5.89, 12.25], [-8.86, 5.88, 15.15], [-8.4, 8.74, 14.55], [-3.62, 8.76, 6.57], [-6.81, 5.84, 6.61], [-5.42, 5.84, 9.33], [-4.95, 8.75, 9.31], [-3.88, 8.77, 12.28], [-6.5, 5.86, 12.24], [-5.88, 5.98, 15.19], [-4.76, 8.62, 15.14], [-3.62, 2.92, 6.57], [-3.62, 5.84, 6.61], [-2.24, 5.84, 9.33], [-4.95, 2.92, 9.31], [-3.94, 2.92, 12.33], [-3.37, 5.84, 12.2], [-2.66, 5.79, 15.1], [-4.88, 3.23, 15.22], [-9.99, 8.76, 6.57], [2.75, 5.84, 6.61], [-11.79, 5.84, 9.33], [1.42, 2.92, 9.31], [-10.49, 8.77, 12.28], [3.1, 5.82, 12.23], [-12.02, 5.89, 15.22], [-10.94, 8.52, 16.2], [-0.44, 2.92, 6.57], [-0.44, 5.84, 6.61], [0.95, 5.84, 9.33], [-1.76, 2.92, 9.31], [-0.8, 2.88, 12.34], [-0.25, 5.82, 12.16], [0.97, 5.27, 14.88], [-1.75, 2.84, 15.19], [1.05, 2.32, 29.21], [-4.49, 2.06, 29.22], [-0.29, 5.25, 29.19], [2.46, 5.18, 29.27], [-2.41, 3.79, 29.26], [-2.11, 1.38, 28.15], [-1.95, 6.29, 26.83], [-0.94, 3.38, 26.98], [0.15, 0.43, 27.0], [-3.6, 3.33, 26.95], [1.19, 4.84, 26.94], [1.31, 2.43, 25.79], [-1.73, 1.5, 24.62], [-10.23, 10.26, 24.61], [-2.78, 4.42, 24.63], [-0.14, 4.43, 24.62], [-4.91, 2.96, 24.62], [-1.59, 6.41, 23.45], [-11.0, 8.4, 22.28], [-3.57, 2.56, 22.27], [0.69, 5.48, 22.29], [-9.4, 11.32, 22.28], [-1.44, 4.02, 22.28], [-1.26, 1.65, 21.14], [-1.26, 6.57, 19.9], [-0.09, 3.73, 19.98], [-11.64, 6.44, 20.04], [-2.7, 3.67, 19.93], [2.07, 5.09, 19.95], [-10.59, 8.53, 18.9], [-1.02, 1.61, 18.07], [-9.36, 10.39, 17.47], [-1.96, 4.62, 17.33], [0.67, 4.67, 17.56], [-4.14, 3.21, 17.75], [-0.46, 6.9, 16.26], [-5.32, 5.24, 29.21], [-10.86, 4.98, 29.22], [-6.66, 8.17, 29.19], [-3.91, 8.1, 29.27], [-8.78, 6.71, 29.26], [-8.48, 4.3, 28.15], [-8.32, 9.21, 26.83], [-7.31, 6.3, 26.98], [-6.22, 3.35, 27.0], [-9.97, 6.25, 26.95], [-5.18, 7.76, 26.94], [-5.06, 5.35, 25.79], [-8.1, 4.42, 24.62], [-3.86, 7.34, 24.61], [-9.15, 7.34, 24.63], [-6.51, 7.34, 24.62], [-11.28, 5.88, 24.62], [-7.96, 9.33, 23.45], [-4.62, 5.48, 22.28], [-9.94, 5.48, 22.27], [-5.68, 8.4, 22.29], [-3.03, 8.4, 22.28], [-7.81, 6.94, 22.28], [-7.66, 4.56, 21.13], [-7.52, 9.39, 19.91], [-6.36, 6.57, 20.01], [-5.33, 3.7, 20.06], [-9.02, 6.56, 19.87], [-4.27, 8.05, 19.84], [-4.13, 5.66, 18.72], [-7.32, 4.64, 17.97], [-3.09, 7.52, 17.07], [-8.42, 7.7, 17.18], [-5.74, 7.44, 17.5], [-10.51, 6.19, 17.61], [-6.82, 9.73, 16.39]], "relaxed_positions_A": [[-6.81, 8.76, 6.57], [-9.99, 5.84, 6.61], [-8.61, 5.84, 9.33], [-8.13, 8.75, 9.31], [-6.9, 8.81, 12.02], [-9.7, 5.92, 12.23], [-8.83, 5.92, 15.14], [-8.45, 8.78, 14.53], [-3.62, 8.76, 6.57], [-6.81, 5.84, 6.61], [-5.42, 5.84, 9.33], [-4.95, 8.75, 9.31], [-3.9, 8.78, 12.28], [-6.54, 5.88, 12.25], [-5.86, 5.98, 15.19], [-4.78, 8.62, 15.15], [-3.62, 2.92, 6.57], [-3.62, 5.84, 6.61], [-2.24, 5.84, 9.33], [-4.95, 2.92, 9.31], [-3.98, 2.94, 12.34], [-3.4, 5.86, 12.17], [-2.62, 5.75, 15.08], [-4.86, 3.24, 15.24], [-9.99, 8.76, 6.57], [2.75, 5.84, 6.61], [-11.79, 5.84, 9.33], [1.42, 2.92, 9.31], [-10.51, 8.79, 12.28], [3.08, 5.82, 12.3], [-12.04, 5.9, 15.27], [-10.93, 8.53, 16.27], [-0.44, 2.92, 6.57], [-0.44, 5.84, 6.61], [0.95, 5.84, 9.33], [-1.76, 2.92, 9.31], [-0.81, 2.9, 12.38], [-0.26, 5.84, 12.15], [0.93, 5.27, 14.89], [-1.74, 2.84, 15.23], [1.05, 2.34, 29.26], [-4.49, 2.08, 29.26], [-0.3, 5.26, 29.24], [2.45, 5.19, 29.32], [-2.42, 3.81, 29.31], [-2.11, 1.4, 28.2], [-1.96, 6.3, 26.88], [-0.94, 3.4, 27.03], [0.15, 0.45, 27.04], [-3.6, 3.35, 26.99], [1.19, 4.85, 26.98], [1.31, 2.44, 25.84], [-1.73, 1.52, 24.67], [-10.23, 10.27, 24.66], [-2.78, 4.44, 24.68], [-0.14, 4.44, 24.67], [-4.91, 2.98, 24.67], [-1.59, 6.43, 23.5], [-11.0, 8.41, 22.33], [-3.58, 2.58, 22.31], [0.69, 5.5, 22.34], [-9.41, 11.34, 22.33], [-1.44, 4.04, 22.33], [-1.27, 1.67, 21.19], [-1.28, 6.59, 19.96], [-0.08, 3.75, 20.05], [-11.63, 6.44, 20.09], [-2.7, 3.69, 19.97], [2.07, 5.12, 19.98], [-10.6, 8.54, 18.95], [-1.03, 1.63, 18.12], [-9.39, 10.41, 17.52], [-2.01, 4.65, 17.37], [0.63, 4.67, 17.59], [-4.17, 3.2, 17.78], [-0.48, 6.9, 16.28], [-5.32, 5.26, 29.26], [-10.86, 5.0, 29.26], [-6.67, 8.18, 29.24], [-3.92, 8.11, 29.32], [-8.79, 6.72, 29.31], [-8.48, 4.31, 28.2], [-8.33, 9.22, 26.88], [-7.31, 6.32, 27.03], [-6.22, 3.36, 27.04], [-9.97, 6.27, 26.99], [-5.18, 7.77, 26.98], [-5.07, 5.36, 25.84], [-8.1, 4.44, 24.67], [-3.86, 7.35, 24.66], [-9.15, 7.36, 24.68], [-6.51, 7.36, 24.67], [-11.28, 5.9, 24.67], [-7.96, 9.35, 23.5], [-4.63, 5.5, 22.33], [-9.95, 5.5, 22.31], [-5.68, 8.42, 22.34], [-3.04, 8.42, 22.33], [-7.81, 6.96, 22.33], [-7.68, 4.58, 21.18], [-7.53, 9.4, 19.95], [-6.34, 6.57, 20.07], [-5.33, 3.75, 20.13], [-9.0, 6.58, 19.89], [-4.27, 8.09, 19.86], [-4.13, 5.68, 18.77], [-7.32, 4.66, 18.0], [-3.12, 7.5, 17.04], [-8.41, 7.73, 17.18], [-5.74, 7.46, 17.53], [-10.51, 6.2, 17.64], [-6.83, 9.76, 16.36]], "largest_force_eV_per_A": 0.021}, "run_times": ["structure search with the learned potential PET-MAD and D3 (112 atoms): 216 s on 16 vCPUs (Intel Xeon).", "r²SCAN+rVV10 relaxation of a slab in our DFT code, 5 runs (40 to 112 atoms): 96 to 556 s each on 16 vCPUs (Intel Xeon).", "r²SCAN+rVV10 single point of a slab in our DFT code, 5 runs (40 to 112 atoms): 68 to 385 s each on 16 vCPUs (Intel Xeon)."]}